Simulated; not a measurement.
{"formula": "CsTl2FeF6", "space_group": "P2_1/c", "property": "magnetic ground state among collinear orders", "method": {"name": "r²SCAN+U (U = 2.5 eV on Fe)", "program": "dft", "known_error": "On oxides and halides with a U in our tests, it told rightly whether a magnet has a net moment or is an antiferromagnet in 158 of 184, missed measured ordered moments by 0.3 μB on average, and gave an order to 10 of 11 that really have none. Its competing phases and elements may have used any of our builds. Put on one zero, their energies agreed within 0.13 meV per atom in nine of ten, but about one magnetic run in fifty ended in another state."}, "notes": ["The moments are spins alone, and a site's is that within a sphere whose radius is about 0.4 of its atom's shortest bond.", "A label such as F1 counts that element's sites, in the structure's order.", "The values with spin–orbit coupling rest on a further run, with no atom moved and the spins started along c. All the others leave it out.", "In our tests on five chlorides and bromides, the gap in r²SCAN with a U was up to 1.5 eV too narrow. We have tested no fluoride, whose gap may be several eV too narrow."], "caution": "Some of these results are doubtful; see the notes after them.", "structure": {"cell": {"a": 5.995, "b": 7.135, "c": 11.059, "beta": 123.4}, "sites": [["Cs", "2a", 0, 0, 0], ["Tl", "4e", 0.2196, 0.0307, 0.7296], ["Fe", "2d", 0.5, 0, 0.5], ["F", "4e", 0.213, 0.1351, 0.4981], ["F", "4e", 0.2521, 0.7085, 0.9077], ["F", "4e", 0.3835, 0.1002, 0.3101]], "relaxed_in": "r²SCAN+U (U = 2.5 eV on Fe)", "starting_structure": "a calculated one from the Alexandria database"}, "values": {"magnetic_order": "antiferromagnetic", "kind_of_order_is_decided_in_this_method": false, "net_moment_μB_per_formula_unit": 0.0, "site_moments_μB": {"Fe": [4.09, -4.09], "F1": [0.08, -0.08], "F2": [0.09, -0.09], "F3": [0.09, -0.09]}, "with_spin_orbit": {"sizes_of_spin_moments_μB": {"Fe": 4.09}}, "without_it_on_the_same_k_points": {"sizes_of_spin_moments_μB": {"Fe": 4.09}}, "list_of_orders": [{"order": "spins opposed in none of the Fe–Fe pairs at 6.00 Å, half at 6.54 Å and all at 7.14 Å", "energy_meV_per_magnetic_atom": -0.5}, {"order": "spins opposed in all of the Fe–Fe pairs at 6.00 Å, half at 6.54 Å and all at 7.14 Å", "energy_meV_per_magnetic_atom": -0.5}, {"order": "the ground state's order (spins opposed in none of the Fe–Fe pairs at 6.00 Å, all at 6.54 Å and none at 7.14 Å)", "energy_meV_per_magnetic_atom": -0.4}, {"order": "spins opposed in all of the Fe–Fe pairs at 6.00 Å, none at 6.54 Å and none at 7.14 Å", "energy_meV_per_magnetic_atom": -0.4}, {"order": "parallel spins", "energy_meV_per_magnetic_atom": 0}]}, "ground_state": {"method": "r²SCAN+U", "program": "dft", "energy_above_hull_meV_per_atom": 24}, "notes_on_the_results": {"notes": ["By their coarse meshes of k-points, the list's energies can be several meV off.", "The lowest orders that were compared lie within 1 meV per magnetic atom of each other, so in this method the crystal would order only below about 10 K, if at all, unless other pairs of spins couple more strongly.", "The magnetic order is undecided, since the lowest states are too close to rank with confidence. One of them has a net moment of 5.0 μB per formula unit, and the values are for another. Spins are parallel out to 6.00 Å, and opposed in all of the Fe–Fe pairs at 6.54 Å and in all at 6.58 Å. The spins form alternating (001) layers, 4.6 Å apart.", "This is the lowest state found from nine collinear starts. The list's distances and energies, per Fe, are from rougher runs with fewer k-points, on the structure relaxed from parallel spins. With the full k-points, and relaxed only where that promised a gain, this state lies 0.4 meV per Fe below parallel spins. Relaxing this order promised next to no gain, so its structure is the one to which the parallel start relaxed. The order that is lowest in the list has no final run to set against this one, so the pattern of the opposed spins is in doubt. In the rougher runs, an opposed order at −0.2 meV per Fe has a gap in r²SCAN+U that is 0.05 eV wider than parallel spins'. The list leaves out further states, from −0.4 up."]}}